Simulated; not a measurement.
{"formula": "MgMn3Ru3P4", "space_group": "P-6m2", "property": "magnetocrystalline anisotropy and orbital moments", "method": {"name": "r²SCAN with spin–orbit coupling, in the projected form, by second variation, summed by tetrahedra, without the spins' canting", "program": "dft", "known_error": "On 20 ferromagnetic metals in our tests, given their measured structures and orders, it had the measured easy direction for 16 and the anisotropy constant within a factor of two for 10, but another order can reverse its sign. r²SCAN has no unique form for spins that can tilt. On 60 random magnets with small cells, in the DFT code but with smearing, older PAW data and coarser k-meshes, the spin–orbit part in its multicollinear form, which we trust less, differed from the projected form's by a median of 21%, and had the other sign for 6."}, "notes": ["The anisotropy is for 0 K, and includes the dipolar energy. We haven't tested the orbital moments against measurements.", "The remaining notes are on the crystal's structure and ground state.", "r²SCAN can give a metal moments that are too large, or that the real one lacks, and can choose the wrong order."], "values": {"anisotropy_constant_MJ_per_m3": -1.02, "anisotropy_energy_meV_per_magnetic_atom": -0.31, "easy_plane_at_right_angles_to": "c", "direction_is_clear_of_the_k_point_error": true, "orbital_moments_μB": {"spins along c": {"Mn": 0.023}, "spins along a": {"Mn": 0.015}}}, "structure": {"cell": {"a": 7.162, "c": 3.35}, "sites": [["Mg", "1a", 0, 0, 0], ["Mn", "3j", 0.5428, 0.4572, 0], ["Ru", "3k", 0.1986, 0.8014, 0.5], ["P", "1c", "1/3", "2/3", 0], ["P", "3k", 0.8237, 0.1763, 0.5]], "relaxed_in": "r²SCAN", "starting_structure": "a calculated one from the Open Quantum Materials Database"}, "ground_state": {"method": "r²SCAN", "program": "dft", "energy_above_hull_meV_per_atom": 21, "magnetic_order": "antiferromagnetic"}, "notes_on_the_results": {"notes": ["In the calculated order, spins are parallel out to 2.66 Å, and opposed in all of the Mn–Mn pairs at 3.35 Å and in all at 4.28 Å. The real crystal's pattern can be another.", "Spin–orbit coupling is added to the collinear state by second variation. In r²SCAN the spin moments within atomic spheres are Mn ±3.15 μB.", "The spins lie in the plane at right angles to c. Along c they cost 0.315 meV per magnetic atom more, so K = −1.02 MJ/m³, to within about 0.07 from the k-points and how they are summed.", "In meV per magnetic atom, the energy along a less that along c is made of −0.172 from spin–orbit coupling in second variation with smearing, −0.041 from removing the smearing and −0.102 from the dipolar fields between the atoms (without a sample's shape). Half the change in each element's spin–orbit energy is Mg +0.000, Mn +0.083, Ru −0.272, P +0.003. That splits what two elements cause together equally between them, and would add up to the first part if second order were exact.", "Orbital moments are means over a site's atoms, projected on orthogonalised (Löwdin) atomic orbitals, in second variation, and positive where parallel to the atom's spin.", "The dipolar part is summed over the spin density of the run without spin–orbit coupling. It leaves out each atom's field on itself, taking an atom to be all the points that lie nearest to it. With touching spheres as the atoms, it would be −0.099 meV per magnetic atom, in place of −0.102.", "In its projected form, r²SCAN sees the spin density only along the direction that is being tested, so a tilt of the spins away from that direction has no exchange field. Symmetry lets the spins cant when they lie along some of these directions. The projected form leaves out the energy of that canting, which can exceed the whole anisotropy, and reverse its sign.", "The finest k-mesh has 4,374 points. The directions' energies are summed on it by tetrahedra, which have no smearing but converge more slowly with the k-mesh. The density, the spin and orbital moments and the elements' shares have a Gaussian smearing of 0.1 eV. The PAW data and the cutoff, of 528 eV, are the defaults of the DFT code."]}, "run_times": {"this_property": ["r²SCAN single point (22 atoms, 162 k-points, spin-polarised): 33 s on 8 vCPUs (Intel Xeon).", "NumPy and SciPy, dipolar sum over the spin density: 7 s on 8 vCPUs (Intel Xeon).", "r²SCAN single point with force-theorem magnetic anisotropy, continued from the converged state, 2 runs (22 atoms, 162 k-points, spin-polarised): 4.5 min (1,296-point k-mesh for the non-self-consistent bands) and 10 min (4,374-point k-mesh for the non-self-consistent bands) on 8 vCPUs (Intel Xeon).", "Together these used 2.0 vCPU-hours."]}}